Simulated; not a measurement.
{"formula": "MgHfNi2Bi2", "space_group": "I-42d", "property": "phonon spectrum", "method": {"name": "harmonic phonons by finite displacements in r²SCAN", "program": "The DFT code for the forces and phonopy 4.13 for the interpolation, with our own scripts for the force constants and sums", "known_error": "In our tests of r²SCAN on insulators without moments, the highest optical frequency at Γ, without any longitudinal shift, was typically 1.3% from the measured one (91 crystals) and the entropy at 298 K 1.2% (62), with nine in ten within about 6 and 4%, but one soft polar mode was 30% too low."}, "notes": ["The force constants are from frozen waves at 4 distinct wavevectors, on a superlattice that is at least 12 Å across.", "The sums over the modes are given whether or not the crystal survives to each temperature, and leave out anharmonicity and thermal expansion.", "An instability between the calculated wavevectors could be missed, as could a weak one to a uniform strain.", "The Debye temperature is that of a Debye spectrum with the same mean frequency, and can lie far from the usual one, which rests on the sound waves.", "The dispersion's lines are in the reciprocal axes of the conventional cell, and run from Γ up to the wave that doubles the primitive cell. A point with * is interpolated, which is least sure for the lowest branches, and can make a real mode imaginary. Without the LO–TO splitting, its longitudinal modes may be too low at ζ = 0, and any interpolated point is less sure.", "Wavevectors q are in the reciprocal axes of the conventional cell.", "The vibrations are calculated without spin–orbit coupling, which can shift them with such heavy atoms.", "The remaining notes are on the crystal's structure and ground state.", "The ground state's two gaps alone don't show whether spin–orbit coupling has inverted the bands.", "Without spin–orbit coupling, the gap in r²SCAN of a compound of Pb, Bi or Po can be far wider than the real one, as it is in PbTe and Bi₂Te₃."], "caution": "Some of these results are doubtful; see the notes after them.", "values": {"has_imaginary_modes": false, "highest_frequency_cm-1": 243, "optical_frequencies_at_gamma_cm-1": [75, 75, 81, 81, 81, 84, 84, 102, 102, 126, 134, 134, 134, 146, 146, 176, 176, 183, 190, 190, 194, 197, 197, 197, 201, 202, 204, 218, 218, 224, 224, 229, 234], "frequencies_at_zone_boundary_cm-1": {"q = (0, 0, 1)": [52, 52, 55, 55, 78, 78, 79, 79, 81, 81, 100, 100, 116, 116, 136, 136, 148, 148, 176, 176, 180, 180, 190, 190, 197, 197, 203, 203, 206, 206, 221, 221, 222, 222, 242, 242], "q = (1/2, 0, 1/2)": [58, 61, 64, 72, 78, 80, 90, 92, 93, 95, 108, 111, 115, 115, 126, 135, 143, 145, 178, 180, 184, 186, 187, 190, 192, 194, 195, 201, 201, 208, 219, 224, 226, 226, 237, 243], "q = (1/2, 1/2, 0)": [70, 70, 74, 74, 83, 83, 89, 89, 106, 106, 114, 114, 121, 121, 123, 123, 131, 131, 183, 183, 185, 185, 190, 190, 192, 192, 202, 202, 205, 205, 222, 222, 225, 225, 241, 241]}, "dispersion_cm-1": {"(ζ, 0, 0)": {"ζ = 0": [0, 0, 0, 75, 75, 81, 81, 81, 84, 84, 102, 102, 126, 134, 134, 134, 146, 146, 176, 176, 183, 189, 189, 194, 197, 197, 197, 201, 202, 204, 218, 218, 224, 224, 229, 234], "ζ = 1/2*": [53, 54, 72, 72, 79, 81, 83, 86, 99, 101, 110, 111, 113, 118, 127, 128, 142, 147, 179, 179, 184, 187, 187, 190, 193, 194, 197, 198, 203, 208, 219, 223, 224, 231, 237, 241], "ζ = 1": [52, 52, 55, 55, 78, 78, 79, 79, 81, 81, 100, 100, 116, 116, 136, 136, 148, 148, 176, 176, 180, 180, 190, 190, 197, 197, 203, 203, 206, 206, 221, 221, 222, 222, 242, 242]}, "(ζ, ζ, 0)": {"ζ = 0": [0, 0, 0, 75, 75, 81, 81, 81, 84, 84, 102, 102, 126, 134, 134, 134, 146, 146, 176, 176, 183, 189, 189, 194, 197, 197, 197, 201, 202, 204, 218, 218, 224, 224, 229, 234], "ζ = 1/4*": [41, 46, 71, 80, 81, 84, 86, 87, 93, 94, 100, 101, 120, 123, 130, 137, 140, 142, 178, 181, 182, 186, 190, 192, 192, 197, 200, 201, 202, 205, 222, 222, 223, 225, 234, 237], "ζ = 1/2": [70, 70, 74, 74, 83, 83, 89, 89, 106, 106, 114, 114, 121, 121, 123, 123, 131, 131, 183, 183, 185, 185, 190, 190, 192, 192, 202, 202, 205, 205, 222, 222, 225, 225, 241, 241]}, "(0, 0, ζ)": {"ζ = 0": [0, 0, 0, 75, 75, 81, 81, 81, 84, 84, 102, 102, 126, 134, 134, 134, 146, 146, 176, 176, 183, 189, 189, 194, 197, 197, 197, 201, 202, 204, 218, 218, 224, 224, 229, 234], "ζ = 1/2*": [29, 29, 55, 70, 70, 80, 80, 82, 82, 90, 91, 94, 124, 128, 135, 135, 147, 147, 175, 175, 183, 188, 190, 190, 196, 197, 197, 201, 204, 206, 219, 219, 224, 224, 235, 240], "ζ = 1": [52, 52, 55, 55, 78, 78, 79, 79, 81, 81, 100, 100, 116, 116, 136, 136, 148, 148, 176, 176, 180, 180, 190, 190, 197, 197, 203, 203, 206, 206, 221, 221, 222, 222, 242, 242]}}, "density_of_states": {"bin_width_cm-1": 20, "percent_of_modes": [0, 1, 3, 10, 15, 7, 11, 3, 3, 22, 9, 13, 2]}, "mean_frequency_cm-1": 151, "mean_frequency_by_element_cm-1": {"Mg": 213, "Hf": 120, "Ni": 183, "Bi": 104}, "debye_temperature_of_the_mean_frequency_K": 290, "widest_gap_cm-1": 27, "branch_groups": [{"branches": 18, "range_cm-1": [0, 148], "kinetic_energy_percent": {"Bi": 59, "Hf": 29}}, {"branches": 12, "range_cm-1": [175, 208], "kinetic_energy_percent": {"Ni": 77}}, {"branches": 6, "range_cm-1": [218, 243], "kinetic_energy_percent": {"Mg": 75, "Ni": 19}}], "zero_point_energy_meV_per_atom": 28.1, "vibrational_free_energy_meV_per_atom": {"50 K": 27, "100 K": 23, "200 K": 2, "298 K": -29, "600 K": -171, "1000 K": -418}, "vibrational_entropy_J_per_K_mol_atoms": {"50 K": 3.9, "100 K": 12.6, "200 K": 26.5, "298 K": 35.7, "600 K": 52.7, "1000 K": 65.4}, "isochoric_heat_capacity_J_per_K_mol_atoms": {"50 K": 8.1, "100 K": 16.9, "200 K": 22.4, "298 K": 23.7, "600 K": 24.6, "1000 K": 24.8}, "isochoric_specific_heat_at_298_K_J_per_g_K": 0.193, "mean_on_site_force_constant_N_per_m": {"Mg": 67, "Hf": 167, "Ni": 120, "Bi": 154}, "rms_displacement_along_one_axis_at_298_K_Å": {"Mg": 0.098, "Hf": 0.068, "Ni": 0.077, "Bi": 0.072}, "rms_displacement_along_one_axis_at_0_K_Å": {"Mg": 0.059, "Hf": 0.03, "Ni": 0.042, "Bi": 0.03}, "rms_displacement_by_axis_at_298_K_Å": {"Mg": {"c": 0.094, "perpendicular to c": 0.1}, "Hf": {"c": 0.07, "perpendicular to c": 0.067}, "Ni": {"c": 0.078, "perpendicular to c": 0.077}, "Bi": {"c": 0.071, "perpendicular to c": 0.072}}}, "structure": {"cell": {"a": 6.198, "c": 12.408}, "sites": [["Mg", "4a", 0, 0, 0], ["Hf", "4b", 0, 0, 0.5], ["Ni", "8d", 0.2671, 0.25, 0.125], ["Bi", "8c", 0, 0, 0.2448]], "relaxed_in": "r²SCAN", "starting_structure": "a calculated one from the Open Quantum Materials Database"}, "ground_state": {"method": "r²SCAN", "program": "dft", "energy_above_hull_meV_per_atom": 0, "magnetic_order": "none"}, "notes_on_the_results": {"notes": ["With so small a gap the electrons are smeared by 0.15 eV, as a metal's are, which can put some of them across it.", "The band gap in r²SCAN is too small for Born charges, so the LO–TO splitting is left out near Γ, and the top of each band of modes may be too low. So may the highest frequency, and any gap between the bands may be too wide or not be real.", "The zone's boundary is listed only where a wave doubles the cell. The softest mode there has 64% of its kinetic energy on Bi, 19% on Hf and 13% on Ni, and moves the atoms mostly perpendicular to c."]}, "run_times": {"this_property": ["r²SCAN single point (12 atoms, 256 k-points): 38 s on 4 vCPUs (AMD EPYC).", "r²SCAN single point, 45 runs: from 23 s (12 atoms, 256 k-points) to 2.1 min (24 atoms, 128 k-points) on 16 vCPUs, summing to 50 min.", "phonopy, phonon spectrum and thermal properties from given force constants (12 atoms): 2 s on 4 vCPUs (AMD EPYC).", "phonopy, phonon density of states from given force constants (12 atoms): 2 s on 4 vCPUs (AMD EPYC).", "phonopy, phonon dispersion from given force constants (12 atoms): 1 s on 4 vCPUs (AMD EPYC).", "Together these used 13 vCPU-hours."]}}